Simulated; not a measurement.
{"step": "Ge–H → bare Ge + H in a nearby bond, in a cell of charge +1", "site": "a dangling bond on Ge, backed by three Si", "place": "0.5 Å into the Si₀.₇₅Ge₀.₂₅ from interface 2, relaxed Si₀.₇₅Ge₀.₂₅(001) under SiO₂", "stack": "SiO₂ on relaxed Si₀.₇₅Ge₀.₂₅(001)", "series": ["H that leaves one passivated site, to end in a nearby bond (at H112, a dangling bond on Ge, backed by three Si) in a stack of SiO₂ on relaxed Si₀.₇₅Ge₀.₂₅(001), by the charge", "the step X–H → bare X + H in a nearby bond, in a cell of charge +1 (X is the site's own atom), at the dangling bonds in a stack of SiO₂ on relaxed Si₀.₇₅Ge₀.₂₅(001)", "X–H → bare X + H in a nearby bond, in a cell of charge +1 (X is the site's own atom), at the dangling bond that H112 leaves in a stack of SiO₂ on relaxed Si₀.₇₅Ge₀.₂₅(001), and in stacks of the same bonding, by the channel's share of Ge"], "model": "The clean cell has 212 atoms and is 11.0 × 11.0 Å in the plane. It repeats 18 Å of Si₀.₇₅Ge₀.₂₅ and 12 Å of amorphous SiO₂, with no vacuum. In the plane the Si₀.₇₅Ge₀.₂₅ has r²SCAN's lattice constant (a = 5.495 Å). The alloy is ordered, but its atoms that bond to the film's anions are all Si, and those that bear H are Ge. Its band edges are those of a 16-atom cell of another order, which in r²SCAN lay within 0.06 eV (about 10% of the gap) of the mean of six random 64-atom ones. The film is one small, fully bonded network of about 2.3 g/cm³, which stands in for the glass. The channel's atoms with one, two and three bonds to O number 5, 2 and 1 at interface 1, and 4, 3 and 2 at interface 2. The cell has the bonds of a model of SiO₂ on relaxed Si₀.₅Ge₀.₅(001). That is one of 48 networks that were annealed by switching bonds under a model of springs, with four H atoms on chosen sorts of site. The learned potential PET-MAD relaxed the lowest, and r²SCAN chose among eight for a low energy, a clean gap, a small field in the channel and a usual density. The cell was aged until 47 anneals and pushes with PET-MAD proposed nothing that r²SCAN put 0.01 eV lower. r²SCAN then relaxed its atoms and its period. A real interface has many local structures, and this is only one. The alloy's order has two planes of pure Si and two of half Ge in turn, which a trend with depth will follow.", "method": "Plane-wave PAW DFT in our DFT code, with waves that fade out about a cutoff of 510 eV and end at 561, the one k-point (¼, ¼, ¼) and 0.01 eV of Gaussian smearing. A model of springs sketched routes for this step, with its possible partners and the sides from which they meet. A learned potential followed those, and proposed 3 routes. The meta-GGA r²SCAN took a single point at each one's top, and relaxed the ends of each, with all atoms free in a fixed lattice. It ran a climbing-image nudged elastic band of five inner images on 3 of them, and the one with about the lowest top is given, with a preference for the named bonds and for low ends. The screened hybrid HSE06 then relaxed that route's ends and band again. The values in the double range-separated hybrid HISS are single points on HSE06's structures. A charge's periodic images are removed by this study's own solution of Komsa and Pasquarello's model for layered dielectrics. A band edge is the bulk's in the same functional, lined up by the potential in its layer. Every functional's start, top and end were solved with a search for lower electronic states. This is one step at one site of one model, and another mechanism can be lower. The energies have no vibrations, tunnelling or temperature.", "known_errors": "Against 10 measured activation energies of H₂'s reaction with dangling bonds and of the H's loss, with zero-point terms, HSE06 was 0.35 eV off on average (16% of their size). That missed our marks, but beat predicting no change between like cases. The others' mean misses were: HISS 0.36 eV (17%), r²SCAN 0.39 eV (18%). At the Si and Ge of a channel, its barriers counted from H₂ in the gas were on average 0.33 eV too low (21%), and its energies to free an H atom 0.48 eV too high (18%). Some of the measured barriers count from H₂ dissolved in the oxide, which could move that first error by 0.1 eV (6%) either way. Those are all in Si, SiGe, SiC or SiO₂, and no other material's, passivant's or step's energy was checked. In 162 cases drawn at random, a wider search from another seed found a top over 0.1 eV lower in r²SCAN for 11, by up to 1.05 eV (65% of its barrier). In 124 cases, VASP's r²SCAN barrier on the same structures differed by 0.01 eV on average (0.9%).", "notes": ["In r²SCAN another route's end, with the products placed otherwise, lies 0.14 eV under this one's, so the barrier from there is that much higher.", "In HSE06, HISS and r²SCAN the start has a hole in the stack's own bands, or on atoms further from the site. Its energy then may depend on this thin cell, so no barrier or reaction energy uses it."], "conventions": "The reaction energy is the end's less the start's. Each is this route's own local minimum, with the reactants or the products side by side, and their lowest form can lie well under it. Atoms keep their numbers in the clean stack, but for added ones and the site's own H, which follow those, and z runs across the layers. Each near atom is given in one periodic image, so a bond may cross the cell's edge. An IAO charge is an atom's charge in our DFT code's intrinsic atomic orbitals. This thin cell's gap is wider than the bulk's, so it can hold a carrier on atoms that it would leave in a thick layer.", "bonds_in_HSE06": {"broken": ["Ge5–H213", "Si8–Si14"], "formed": ["Si8–H213", "Si14–H213"]}, "reverse_barrier_eV": {"HSE06": 0.55, "HISS": 0.64, "r²SCAN": 0.53}, "eV over the neutral passivated site alone and a hole at the valence edge of Si₀.₇₅Ge₀.₂₅": {"top": {"HSE06": 2.34, "HISS": 2.38, "r²SCAN": 2.46}, "end": {"HSE06": 1.79, "HISS": 1.73, "r²SCAN": 1.93}}, "paths": {"HSE06": {"distance_along_it_angstrom": [0.0, 0.81, 1.83, 2.25, 3.06, 3.94, 4.9], "uncorrected_energy_eV": [0.0, 0.27, 1.37, 1.36, 1.91, 1.55, 1.35], "lengths_angstrom": {"Ge5–H213": [1.52, 1.52, 1.6, 1.66, 2.14, 2.81, 3.31], "Si8–Si14": [2.32, 2.34, 2.33, 2.32, 2.51, 2.99, 2.98], "Si8–H213": [3.89, 3.22, 2.69, 2.63, 1.89, 1.56, 1.57], "Si14–H213": [3.26, 2.77, 1.87, 1.71, 1.55, 1.55, 1.59]}}, "r²SCAN": {"distance_along_it_angstrom": [0.0, 0.69, 1.31, 2.02, 2.7, 3.66, 4.52], "uncorrected_energy_eV": [0.0, 0.16, 0.83, 1.53, 2.01, 1.65, 1.47], "lengths_angstrom": {"Ge5–H213": [1.52, 1.52, 1.52, 1.64, 2.16, 2.86, 3.3], "Si8–Si14": [2.32, 2.33, 2.36, 2.33, 2.52, 3.02, 2.99], "Si8–H213": [3.88, 3.34, 2.84, 2.51, 1.87, 1.55, 1.57], "Si14–H213": [3.26, 2.9, 2.32, 1.76, 1.55, 1.55, 1.59]}}}, "hydrogen's_vibrations_in_r²SCAN": {"moving_atoms_with_all_others_held": ["H213"], "harmonic_modes_per_cm": {"start": [547, 638, 2156], "top": ["444i", 610, 1850], "end": [610, 914, 2073]}, "zero_point_energy_to_add_eV": {"barrier": {"H": -0.055, "D": -0.039}, "reverse_barrier": {"H": -0.07, "D": -0.05}, "reaction_energy": {"H": 0.016, "D": 0.011}}}, "rates": {"about": "Estimates as (kT/h) exp(−barrier/kT), with any zero-point term above, and with no entropy or tunnelling. They are for atoms that already lie as at that end, so the supply of a reactant isn't in them. A barrier under 0.15 eV has none, nor has a path with no top between its ends, or an end that is held or that lies over a dip. The isotope ratio is from the harmonic partition functions of the modes above. An error of 0.1 eV is a factor of 18 at 125 °C, and of 6 at 400 °C.", "reverse at 125 °C": {"log10_per_second": {"HSE06": 6.8, "HISS": 5.7, "r²SCAN": 7.1}, "spread_in_decades": 1.4, "rate_over_that_with_D_for_every_moving_H": 1.9}, "reverse at 400 °C": {"log10_per_second": {"HSE06": 9.6, "HISS": 8.9, "r²SCAN": 9.7}, "spread_in_decades": 0.8, "rate_over_that_with_D_for_every_moving_H": 1.6}}, "electrons_in_HSE06": {"gap of Si₀.₇₅Ge₀.₂₅, eV": 1.01, "start": {"iao_charges": {"H213": 0.0, "Ge5": -0.06, "Si8": 1.06, "Si14": -0.06}, "hirshfeld_spins": {"Si21": 0.02, "Si30": 0.02, "Si1": 0.02, "Si7": 0.02}}, "top": {"iao_charges": {"H213": 0.05, "Ge5": -0.06, "Si8": 1.12, "Si14": 0.04}, "hirshfeld_spins": {"Ge5": 0.56}, "localised orbitals over the valence edge of Si₀.₇₅Ge₀.₂₅": [{"eV": 0.38, "spin": "down", "filling": 0.0, "largest_shares": {"Ge5": 0.34, "Si14": 0.08, "H213": 0.07, "Si23": 0.06}}]}, "end": {"iao_charges": {"H213": -0.15, "Ge5": -0.09, "Si8": 1.26, "Si14": 0.22}, "hirshfeld_spins": {"Ge5": 0.57}, "localised orbitals over the valence edge of Si₀.₇₅Ge₀.₂₅": [{"eV": 0.38, "spin": "down", "filling": 0.0, "largest_shares": {"Ge5": 0.4, "Si14": 0.09}}]}}, "ends_in_HSE06": {"start": [{"atom": "H213", "bonds_angstrom": {"Ge5": 1.52}}, {"atom": "Ge5", "bonds_angstrom": {"H213": 1.52, "Si14": 2.414, "Si4": 2.421, "Si13": 2.428}, "bond_angles_degrees": [101.5, 108.0, 109.9, 111.5, 111.9, 114.1]}, {"atom": "Si8", "bonds_angstrom": {"O144": 1.635, "O207": 1.637, "Si14": 2.322, "Si11": 2.387}, "bond_angles_degrees": [105.5, 106.6, 107.2, 107.8, 113.9, 115.2]}, {"atom": "Si14", "bonds_angstrom": {"Si8": 2.322, "Si23": 2.325, "Si22": 2.363, "Ge5": 2.414}, "bond_angles_degrees": [99.9, 104.2, 108.1, 111.4, 112.4, 121.0]}], "end": [{"atom": "H213", "bonds_angstrom": {"Si8": 1.569, "Si14": 1.593}, "bond_angles_degrees": [140.7]}, {"atom": "Ge5", "bonds_angstrom": {"Si14": 2.38, "Si13": 2.419, "Si4": 2.454}, "bond_angles_degrees": [93.7, 111.0, 113.1]}, {"atom": "Si8", "bonds_angstrom": {"H213": 1.569, "O144": 1.596, "O207": 1.618, "Si11": 2.334}, "bond_angles_degrees": [95.7, 97.0, 109.0, 109.8, 118.9, 122.1]}, {"atom": "Si14", "bonds_angstrom": {"H213": 1.593, "Si23": 2.33, "Si22": 2.365, "Ge5": 2.38}, "bond_angles_degrees": [85.8, 99.3, 109.2, 111.3, 116.1, 126.5]}]}, "near_atoms_in_HSE06_angstrom": {"start": {"H213": [-1.05, 1.46, -1.35], "Si14": [-0.18, -0.08, 1.39], "Si8": [1.49, -1.1, 0.13], "Ge5": [-1.77, 0.91, -0.13], "O207": [0.78, -1.61, -1.25], "O144": [2.54, 0.07, -0.32], "Si22": [1.15, 1.27, 2.81], "Si23": [-1.43, -1.61, 2.61], "O157": [0.1, 3.55, -0.93], "Si4": [-3.39, -0.72, -0.89], "O111": [-3.08, -2.17, -0.23], "Si136": [1.59, -2.39, -2.41], "Si1": [3.57, 1.24, 0.16], "Si11": [2.73, -2.79, 1.27], "Si13": [-2.78, 2.61, 1.27], "O191": [-3.4, -0.84, -2.52], "O200": [3.15, -1.92, -2.43], "O172": [1.62, -3.94, -2.01], "O110": [-4.85, -0.34, -0.26], "Ge29": [-2.87, -0.17, 3.94], "Si126": [-0.52, 4.49, -2.11], "Si32": [-0.04, -2.83, 4.07], "O161": [-1.77, 3.77, -2.82], "Si24": [1.31, -4.13, 2.66], "Si19": [4.15, -1.45, 2.57], "Si18": [-4.23, 1.33, 2.6]}, "top, those over 0.1 Å from the start": {"H213": [0.0, 0.0, 0.0], "Si14": [-0.24, 0.0, 1.53], "Ge5": [-1.88, 1.01, -0.09], "Si22": [1.24, 1.32, 2.84], "Si13": [-2.83, 2.69, 1.35]}, "end, those over 0.1 Å from the start": {"H213": [0.56, -1.05, 1.01], "Si14": [-0.39, 0.1, 1.57], "Si8": [1.75, -1.26, 0.01], "Si23": [-1.52, -1.61, 2.68], "Si11": [2.84, -2.88, 1.29]}}, "other_routes_in_r²SCAN": ["Its top lies 0.02 eV over the given one's.", "Its top lies 0.07 eV over the given one's."], "run_times": ["r²SCAN relaxation in our DFT code (212 atoms): 55 s on 16 vCPUs (AMD EPYC).", "r²SCAN single point with a search for lower states in our DFT code, 4 runs (212 atoms): 92 to 207 s each on 16 vCPUs (AMD EPYC, Intel Xeon).", "sketches of the reaction's routes from a model of springs: 5 s on 2 vCPUs (Intel Xeon).", "searches for saddles and their ends with a learned potential, and not DFT (212 atoms): 7 s on one shared H100.", "r²SCAN single point in our DFT code, 3 runs (212 atoms): 111 to 245 s each on 16 vCPUs (AMD EPYC, Intel Xeon).", "r²SCAN relaxation of a reaction's end in our DFT code, 6 runs (212 atoms): 80 to 519 s each on 16 vCPUs (AMD EPYC, Intel Xeon).", "r²SCAN elastic band in our DFT code, 3 runs (212 atoms): 1,816 to 2,755 s each on 16 vCPUs (AMD EPYC, Intel Xeon).", "HSE06 relaxation in our DFT code (212 atoms): 258 s on 16 vCPUs (AMD EPYC).", "HSE06 single point with a search for lower states in our DFT code (212 atoms): 30 s on one H200.", "HSE06 relaxation of a reaction's end in our DFT code, 2 runs (212 atoms): 377 to 412 s each on 16 vCPUs (AMD EPYC, Intel Xeon).", "HSE06 elastic band in our DFT code (212 atoms): 4,776 s on 32 vCPUs (Intel Xeon).", "HSE06 single point with a search for lower states in our DFT code, 3 runs (212 atoms): 32 to 33 s each on one H100.", "HISS single point with a search for lower states in our DFT code, 3 runs (212 atoms): 45 to 60 s each on one H100.", "HISS single point with a search for lower states in our DFT code (212 atoms): 56 s on one H200.", "r²SCAN displacements of hydrogen in our DFT code, 3 runs (212 atoms): 370 to 1,151 s each on 16 vCPUs (AMD EPYC, Intel Xeon)."]}